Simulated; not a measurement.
{"formula": "MgAl2(PO4)2(OH)2·8H2O", "space_group": "P-1", "property": "infrared spectrum", "method": {"name": "r²SCAN, from the harmonic vibrations at Γ and the Born charges", "program": "dft", "known_error": "In our tests of r²SCAN on 200 measured infrared and Raman lines of 41 crystals, half of the frequencies were within 1.6% and nine in ten within 7%, soft ones worst, but no intensity was compared with a measurement."}, "notes": ["By symmetry, the optical modes are 57Ag, seen in Raman spectra alone; and 63Au, seen in infrared spectra alone.", "Only a few kinds of bond are examined in naming a mode's motion, so it may also stretch others.", "The lines are at their harmonic, transverse frequencies. Stability away from Γ wasn't calculated. Intensities are areas, averaged over directions and for a mole of the formula as it's written. A relative one has the largest as 100, and is null where symmetry forbids the line. Only the main shares of the kinetic energy are given.", "Harmonic stretches of bonds to H lie several per cent above the real ones.", "The remaining notes are on the crystal's structure and ground state.", "The gap in r²SCAN is typically 20 to 30% too narrow, by our tests."], "structure": {"cell": {"a": 5.228, "b": 6.937, "c": 10.152, "alpha": 97.16, "beta": 101.46, "gamma": 110.82}, "sites": [["Mg", "1a", 0, 0, 0], ["Al", "1f", 0.5, 0, 0.5], ["Al", "1h", 0.5, 0.5, 0.5], ["H", "2i", 0.0949, 0.5768, 0.2648], ["H", "2i", 0.0795, 0.6538, 0.8177], ["H", "2i", 0.1679, 0.672, 0.5128], ["H", "2i", 0.1839, 0.393, 0.948], ["H", "2i", 0.3092, 0.9416, 0.2033], ["H", "2i", 0.3294, 0.4077, 0.1], ["H", "2i", 0.312, 0.4963, 0.7225], ["H", "2i", 0.392, 0.3049, 0.6753], ["H", "2i", 0.4653, 0.0056, 0.8796], ["P", "2i", 0.0141, 0.925, 0.6673], ["O", "2i", 0.0785, 0.5101, 0.8051], ["O", "2i", 0.0887, 0.9086, 0.8185], ["O", "2i", 0.1278, 0.2971, 0.4264], ["O", "2i", 0.1833, 0.9545, 0.351], ["O", "2i", 0.2529, 0.3149, 0.0101], ["O", "2i", 0.2918, 0.0462, 0.6295], ["O", "2i", 0.3303, 0.9446, 0.1098], ["O", "2i", 0.3552, 0.7087, 0.4967], ["O", "2i", 0.4568, 0.4612, 0.6854]], "relaxed_in": "r²SCAN", "starting_structure": "a measured one from the Crystallography Open Database"}, "values": {"infrared_active_lines": 63, "strongest_line_cm-1": 3047, "its_intensity_km_per_mol": 5705, "total_intensity_km_per_mol": 37993, "highest_polar_longitudinal_frequency_cm-1": 3750, "lines": [{"frequency_cm-1": 82, "symmetry": "Ag", "relative_intensity": null, "raman_active": true, "kinetic_energy": "O 89%", "motion": "shifts H₂O groups"}, {"frequency_cm-1": 82, "symmetry": "Au", "relative_intensity": 0, "raman_active": false, "kinetic_energy": "O 74%", "motion": "shifts H₂O groups"}, {"frequency_cm-1": 114, "symmetry": "Au", "relative_intensity": 0, "raman_active": false, "kinetic_energy": "O 84%", "motion": "shifts H₂O groups"}, {"frequency_cm-1": 120, "symmetry": "Ag", "relative_intensity": null, "raman_active": true, "kinetic_energy": "O 88%", "motion": "shifts H₂O groups"}, {"frequency_cm-1": 135, "symmetry": "Au", "relative_intensity": 0, "raman_active": false, "kinetic_energy": "O 79%", "motion": "shifts H₂O groups"}, {"frequency_cm-1": 141, "symmetry": "Ag", "relative_intensity": null, "raman_active": true, "kinetic_energy": "O 91%", "motion": "shifts H₂O groups"}, {"frequency_cm-1": 141, "symmetry": "Au", "relative_intensity": 0, "raman_active": false, "kinetic_energy": "O 74%", "motion": "shifts H₂O groups"}, {"frequency_cm-1": 147, "symmetry": "Ag", "relative_intensity": null, "raman_active": true, "kinetic_energy": "O 85%", "motion": "shifts H₂O groups"}, {"frequency_cm-1": 159, "symmetry": "Ag", "relative_intensity": null, "raman_active": true, "kinetic_energy": "O 84%", "motion": "shifts H₂O groups"}, {"frequency_cm-1": 166, "symmetry": "Au", "relative_intensity": 0, "raman_active": false, "kinetic_energy": "O 83%", "motion": "shifts H₂O groups"}, {"frequency_cm-1": 176, "symmetry": "Ag", "relative_intensity": null, "raman_active": true, "kinetic_energy": "O 82%"}, {"frequency_cm-1": 179, "symmetry": "Au", "relative_intensity": 0, "raman_active": false, "kinetic_energy": "O 72%", "motion": "shifts H₂O groups"}, {"frequency_cm-1": 192, "symmetry": "Ag", "relative_intensity": null, "raman_active": true, "kinetic_energy": "O 83%"}, {"frequency_cm-1": 197, "symmetry": "Au", "relative_intensity": 2, "raman_active": false, "kinetic_energy": "O 73%", "motion": "shifts H₂O groups"}, {"frequency_cm-1": 197, "symmetry": "Ag", "relative_intensity": null, "raman_active": true, "kinetic_energy": "O 93%", "motion": "shifts H₂O groups"}, {"frequency_cm-1": 203, "symmetry": "Ag", "relative_intensity": null, "raman_active": true, "kinetic_energy": "O 83%", "motion": "shifts H₂O groups"}, {"frequency_cm-1": 209, "symmetry": "Au", "relative_intensity": 0, "raman_active": false, "kinetic_energy": "O 69%", "motion": "shifts H₂O groups"}, {"frequency_cm-1": 215, "symmetry": "Au", "relative_intensity": 0, "raman_active": false, "kinetic_energy": "O 77%"}, {"frequency_cm-1": 221, "symmetry": "Au", "relative_intensity": 0, "raman_active": false, "kinetic_energy": "O 78%"}, {"frequency_cm-1": 222, "symmetry": "Ag", "relative_intensity": null, "raman_active": true, "kinetic_energy": "O 89%", "motion": "shifts H₂O groups"}, {"frequency_cm-1": 250, "symmetry": "Au", "relative_intensity": 2, "raman_active": false, "kinetic_energy": "O 80%", "motion": "shifts H₂O groups"}, {"frequency_cm-1": 253, "symmetry": "Ag", "relative_intensity": null, "raman_active": true, "kinetic_energy": "O 80%"}, {"frequency_cm-1": 259, "symmetry": "Au", "relative_intensity": 0, "raman_active": false, "kinetic_energy": "O 77%"}, {"frequency_cm-1": 278, "symmetry": "Ag", "relative_intensity": null, "raman_active": true, "kinetic_energy": "O 84%"}, {"frequency_cm-1": 279, "symmetry": "Au", "relative_intensity": 1, "raman_active": false, "kinetic_energy": "O 80%"}, {"frequency_cm-1": 282, "symmetry": "Au", "relative_intensity": 2, "raman_active": false, "kinetic_energy": "O 64%"}, {"frequency_cm-1": 285, "symmetry": "Ag", "relative_intensity": null, "raman_active": true, "kinetic_energy": "O 91%"}, {"frequency_cm-1": 292, "symmetry": "Ag", "relative_intensity": null, "raman_active": true, "kinetic_energy": "O 95%", "motion": "turns PO₄ groups"}, {"frequency_cm-1": 307, "symmetry": "Au", "relative_intensity": 4, "raman_active": false, "kinetic_energy": "O 38%, Al 37%, Mg 20%"}, {"frequency_cm-1": 309, "symmetry": "Ag", "relative_intensity": null, "raman_active": true, "kinetic_energy": "O 80%, P 15%"}, {"frequency_cm-1": 313, "symmetry": "Au", "relative_intensity": 2, "raman_active": false, "kinetic_energy": "O 78%"}, {"frequency_cm-1": 323, "symmetry": "Au", "relative_intensity": 1, "raman_active": false, "kinetic_energy": "O 44%, Mg 32%"}, {"frequency_cm-1": 325, "symmetry": "Ag", "relative_intensity": null, "raman_active": true, "kinetic_energy": "O 89%", "motion": "shifts H₂O groups"}, {"frequency_cm-1": 338, "symmetry": "Ag", "relative_intensity": null, "raman_active": true, "kinetic_energy": "O 84%"}, {"frequency_cm-1": 343, "symmetry": "Au", "relative_intensity": 3, "raman_active": false, "kinetic_energy": "O 47%, Al 37%"}, {"frequency_cm-1": 363, "symmetry": "Au", "relative_intensity": 4, "raman_active": false, "kinetic_energy": "O 64%, Al 24%"}, {"frequency_cm-1": 379, "symmetry": "Au", "relative_intensity": 7, "raman_active": false, "kinetic_energy": "O 35%, H 31%, Mg 26%"}, {"frequency_cm-1": 386, "symmetry": "Au", "relative_intensity": 13, "raman_active": false, "kinetic_energy": "Al 48%, O 39%"}, {"frequency_cm-1": 394, "symmetry": "Au", "relative_intensity": 5, "raman_active": false, "kinetic_energy": "O 47%, Al 42%"}, {"frequency_cm-1": 395, "symmetry": "Ag", "relative_intensity": null, "raman_active": true, "kinetic_energy": "O 55%, H 45%"}, {"frequency_cm-1": 397, "symmetry": "Ag", "relative_intensity": null, "raman_active": true, "kinetic_energy": "O 81%, H 16%", "motion": "shifts H₂O groups"}, {"frequency_cm-1": 412, "symmetry": "Ag", "relative_intensity": null, "raman_active": true, "kinetic_energy": "O 90%"}, {"frequency_cm-1": 431, "symmetry": "Au", "relative_intensity": 3, "raman_active": false, "kinetic_energy": "O 47%, H 29%"}, {"frequency_cm-1": 435, "symmetry": "Ag", "relative_intensity": null, "raman_active": true, "kinetic_energy": "O 94%", "motion": "bends PO₄ groups"}, {"frequency_cm-1": 439, "symmetry": "Ag", "relative_intensity": null, "raman_active": true, "kinetic_energy": "O 58%, H 41%"}, {"frequency_cm-1": 447, "symmetry": "Au", "relative_intensity": 2, "raman_active": false, "kinetic_energy": "O 71%"}, {"frequency_cm-1": 457, "symmetry": "Au", "relative_intensity": 11, "raman_active": false, "kinetic_energy": "Al 60%, O 23%, H 15%", "motion": "stretches Al–O"}, {"frequency_cm-1": 473, "symmetry": "Au", "relative_intensity": 2, "raman_active": false, "kinetic_energy": "O 49%, Mg 24%, H 20%"}, {"frequency_cm-1": 482, "symmetry": "Au", "relative_intensity": 3, "raman_active": false, "kinetic_energy": "H 41%, O 34%, Al 19%"}, {"frequency_cm-1": 482, "symmetry": "Au", "relative_intensity": 4, "raman_active": false, "kinetic_energy": "H 58%, O 26%", "motion": "turns H₂O groups"}, {"frequency_cm-1": 487, "symmetry": "Ag", "relative_intensity": null, "raman_active": true, "kinetic_energy": "O 84%", "motion": "bends PO₄ groups"}, {"frequency_cm-1": 510, "symmetry": "Ag", "relative_intensity": null, "raman_active": true, "kinetic_energy": "H 81%, O 17%", "motion": "turns H₂O groups"}, {"frequency_cm-1": 520, "symmetry": "Au", "relative_intensity": 5, "raman_active": false, "kinetic_energy": "O 70%, Al 17%", "motion": "bends PO₄ groups"}, {"frequency_cm-1": 530, "symmetry": "Au", "relative_intensity": 8, "raman_active": false, "kinetic_energy": "O 59%, H 19%, P 18%", "motion": "bends PO₄ groups"}, {"frequency_cm-1": 537, "symmetry": "Ag", "relative_intensity": null, "raman_active": true, "kinetic_energy": "H 51%, O 39%"}, {"frequency_cm-1": 556, "symmetry": "Ag", "relative_intensity": null, "raman_active": true, "kinetic_energy": "O 52%, H 32%, P 15%", "motion": "bends PO₄ groups"}, {"frequency_cm-1": 557, "symmetry": "Au", "relative_intensity": 7, "raman_active": false, "kinetic_energy": "H 62%, O 19%, Al 16%", "motion": "turns H₂O groups"}, {"frequency_cm-1": 562, "symmetry": "Au", "relative_intensity": 7, "raman_active": false, "kinetic_energy": "H 68%, O 19%", "motion": "turns H₂O groups"}, {"frequency_cm-1": 582, "symmetry": "Ag", "relative_intensity": null, "raman_active": true, "kinetic_energy": "O 78%, H 17%", "motion": "stretches Al–O"}, {"frequency_cm-1": 586, "symmetry": "Au", "relative_intensity": 2, "raman_active": false, "kinetic_energy": "O 43%, H 29%, P 17%", "motion": "bends PO₄ groups"}, {"frequency_cm-1": 588, "symmetry": "Ag", "relative_intensity": null, "raman_active": true, "kinetic_energy": "O 55%, H 34%"}, {"frequency_cm-1": 597, "symmetry": "Ag", "relative_intensity": null, "raman_active": true, "kinetic_energy": "H 90%", "motion": "turns H₂O groups"}, {"frequency_cm-1": 599, "symmetry": "Au", "relative_intensity": 16, "raman_active": false, "kinetic_energy": "O 35%, H 30%, Al 27%", "motion": "stretches Al–O"}, {"frequency_cm-1": 603, "symmetry": "Ag", "relative_intensity": null, "raman_active": true, "kinetic_energy": "H 58%, O 37%", "motion": "turns H₂O groups"}, {"frequency_cm-1": 623, "symmetry": "Au", "relative_intensity": 3, "raman_active": false, "kinetic_energy": "H 54%, O 28%"}, {"frequency_cm-1": 639, "symmetry": "Ag", "relative_intensity": null, "raman_active": true, "kinetic_energy": "O 64%, H 20%, P 16%", "motion": "bends PO₄ groups"}, {"frequency_cm-1": 661, "symmetry": "Au", "relative_intensity": 8, "raman_active": false, "kinetic_energy": "O 51%, H 20%, Al 17%", "motion": "stretches Al–O"}, {"frequency_cm-1": 669, "symmetry": "Au", "relative_intensity": 3, "raman_active": false, "kinetic_energy": "O 59%, Al 29%", "motion": "stretches Al–O"}, {"frequency_cm-1": 700, "symmetry": "Ag", "relative_intensity": null, "raman_active": true, "kinetic_energy": "H 88%", "motion": "turns OH groups"}, {"frequency_cm-1": 725, "symmetry": "Au", "relative_intensity": 8, "raman_active": false, "kinetic_energy": "H 88%", "motion": "turns H₂O groups"}, {"frequency_cm-1": 729, "symmetry": "Ag", "relative_intensity": null, "raman_active": true, "kinetic_energy": "H 89%", "motion": "turns H₂O groups"}, {"frequency_cm-1": 743, "symmetry": "Au", "relative_intensity": 5, "raman_active": false, "kinetic_energy": "H 88%"}, {"frequency_cm-1": 767, "symmetry": "Ag", "relative_intensity": null, "raman_active": true, "kinetic_energy": "H 91%", "motion": "turns H₂O groups"}, {"frequency_cm-1": 770, "symmetry": "Au", "relative_intensity": 3, "raman_active": false, "kinetic_energy": "H 79%, O 16%", "motion": "turns H₂O groups"}, {"frequency_cm-1": 788, "symmetry": "Au", "relative_intensity": 11, "raman_active": false, "kinetic_energy": "H 89%", "motion": "turns H₂O groups"}, {"frequency_cm-1": 789, "symmetry": "Ag", "relative_intensity": null, "raman_active": true, "kinetic_energy": "H 94%", "motion": "turns H₂O groups"}, {"frequency_cm-1": 797, "symmetry": "Au", "relative_intensity": 1, "raman_active": false, "kinetic_energy": "H 89%", "motion": "turns H₂O groups"}, {"frequency_cm-1": 804, "symmetry": "Ag", "relative_intensity": null, "raman_active": true, "kinetic_energy": "H 90%", "motion": "turns H₂O groups"}, {"frequency_cm-1": 906, "symmetry": "Au", "relative_intensity": 6, "raman_active": false, "kinetic_energy": "H 90%", "motion": "turns H₂O groups"}, {"frequency_cm-1": 908, "symmetry": "Ag", "relative_intensity": null, "raman_active": true, "kinetic_energy": "H 89%", "motion": "turns H₂O groups"}, {"frequency_cm-1": 983, "symmetry": "Ag", "relative_intensity": null, "raman_active": true, "kinetic_energy": "O 64%, H 27%", "motion": "stretches P–O"}, {"frequency_cm-1": 985, "symmetry": "Au", "relative_intensity": 6, "raman_active": false, "kinetic_energy": "O 71%, H 25%", "motion": "stretches P–O"}, {"frequency_cm-1": 998, "symmetry": "Ag", "relative_intensity": null, "raman_active": true, "kinetic_energy": "O 67%, P 26%", "motion": "stretches P–O"}, {"frequency_cm-1": 1006, "symmetry": "Au", "relative_intensity": 24, "raman_active": false, "kinetic_energy": "O 49%, P 31%, H 20%", "motion": "stretches P–O antisymmetrically"}, {"frequency_cm-1": 1016, "symmetry": "Ag", "relative_intensity": null, "raman_active": true, "kinetic_energy": "H 70%, O 22%", "motion": "turns H₂O groups"}, {"frequency_cm-1": 1032, "symmetry": "Au", "relative_intensity": 29, "raman_active": false, "kinetic_energy": "O 54%, P 25%, H 20%", "motion": "stretches P–O antisymmetrically"}, {"frequency_cm-1": 1039, "symmetry": "Ag", "relative_intensity": null, "raman_active": true, "kinetic_energy": "H 61%, O 25%", "motion": "turns H₂O groups"}, {"frequency_cm-1": 1049, "symmetry": "Au", "relative_intensity": 2, "raman_active": false, "kinetic_energy": "H 70%, O 20%", "motion": "turns H₂O groups"}, {"frequency_cm-1": 1058, "symmetry": "Au", "relative_intensity": 33, "raman_active": false, "kinetic_energy": "O 47%, P 33%, H 20%", "motion": "stretches P–O antisymmetrically"}, {"frequency_cm-1": 1063, "symmetry": "Ag", "relative_intensity": null, "raman_active": true, "kinetic_energy": "O 59%, P 37%", "motion": "stretches P–O antisymmetrically"}, {"frequency_cm-1": 1071, "symmetry": "Au", "relative_intensity": 8, "raman_active": false, "kinetic_energy": "H 57%, O 27%"}, {"frequency_cm-1": 1128, "symmetry": "Ag", "relative_intensity": null, "raman_active": true, "kinetic_energy": "O 38%, H 35%, P 27%", "motion": "stretches P–O antisymmetrically"}, {"frequency_cm-1": 1178, "symmetry": "Au", "relative_intensity": 3, "raman_active": false, "kinetic_energy": "H 77%", "motion": "turns OH groups"}, {"frequency_cm-1": 1196, "symmetry": "Ag", "relative_intensity": null, "raman_active": true, "kinetic_energy": "H 90%", "motion": "turns OH groups"}, {"frequency_cm-1": 1632, "symmetry": "Au", "relative_intensity": 4, "raman_active": false, "kinetic_energy": "H 93%", "motion": "bends H₂O groups"}, {"frequency_cm-1": 1633, "symmetry": "Ag", "relative_intensity": null, "raman_active": true, "kinetic_energy": "H 93%", "motion": "bends H₂O groups"}, {"frequency_cm-1": 1661, "symmetry": "Au", "relative_intensity": 3, "raman_active": false, "kinetic_energy": "H 93%", "motion": "bends H₂O groups"}, {"frequency_cm-1": 1666, "symmetry": "Au", "relative_intensity": 12, "raman_active": false, "kinetic_energy": "H 93%", "motion": "bends H₂O groups"}, {"frequency_cm-1": 1674, "symmetry": "Ag", "relative_intensity": null, "raman_active": true, "kinetic_energy": "H 93%", "motion": "bends H₂O groups"}, {"frequency_cm-1": 1692, "symmetry": "Ag", "relative_intensity": null, "raman_active": true, "kinetic_energy": "H 94%", "motion": "bends H₂O groups"}, {"frequency_cm-1": 1713, "symmetry": "Ag", "relative_intensity": null, "raman_active": true, "kinetic_energy": "H 94%", "motion": "bends H₂O groups"}, {"frequency_cm-1": 1715, "symmetry": "Au", "relative_intensity": 5, "raman_active": false, "kinetic_energy": "H 94%", "motion": "bends H₂O groups"}, {"frequency_cm-1": 3047, "symmetry": "Au", "relative_intensity": 100, "raman_active": false, "kinetic_energy": "H 92%", "motion": "stretches O–H antisymmetrically"}, {"frequency_cm-1": 3054, "symmetry": "Ag", "relative_intensity": null, "raman_active": true, "kinetic_energy": "H 92%", "motion": "stretches O–H antisymmetrically"}, {"frequency_cm-1": 3112, "symmetry": "Au", "relative_intensity": 48, "raman_active": false, "kinetic_energy": "H 96%", "motion": "stretches O–H symmetrically"}, {"frequency_cm-1": 3113, "symmetry": "Ag", "relative_intensity": null, "raman_active": true, "kinetic_energy": "H 96%", "motion": "stretches O–H symmetrically"}, {"frequency_cm-1": 3302, "symmetry": "Au", "relative_intensity": 49, "raman_active": false, "kinetic_energy": "H 94%", "motion": "stretches O–H"}, {"frequency_cm-1": 3306, "symmetry": "Ag", "relative_intensity": null, "raman_active": true, "kinetic_energy": "H 94%", "motion": "stretches O–H"}, {"frequency_cm-1": 3432, "symmetry": "Au", "relative_intensity": 44, "raman_active": false, "kinetic_energy": "H 94%", "motion": "stretches O–H"}, {"frequency_cm-1": 3445, "symmetry": "Ag", "relative_intensity": null, "raman_active": true, "kinetic_energy": "H 93%", "motion": "stretches O–H"}, {"frequency_cm-1": 3469, "symmetry": "Ag", "relative_intensity": null, "raman_active": true, "kinetic_energy": "H 95%", "motion": "stretches O–H"}, {"frequency_cm-1": 3479, "symmetry": "Au", "relative_intensity": 39, "raman_active": false, "kinetic_energy": "H 95%", "motion": "stretches O–H"}, {"frequency_cm-1": 3505, "symmetry": "Ag", "relative_intensity": null, "raman_active": true, "kinetic_energy": "H 94%", "motion": "stretches O–H"}, {"frequency_cm-1": 3512, "symmetry": "Au", "relative_intensity": 24, "raman_active": false, "kinetic_energy": "H 95%", "motion": "stretches O–H"}, {"frequency_cm-1": 3539, "symmetry": "Ag", "relative_intensity": null, "raman_active": true, "kinetic_energy": "H 94%", "motion": "stretches O–H"}, {"frequency_cm-1": 3547, "symmetry": "Au", "relative_intensity": 35, "raman_active": false, "kinetic_energy": "H 94%", "motion": "stretches O–H"}, {"frequency_cm-1": 3717, "symmetry": "Ag", "relative_intensity": null, "raman_active": true, "kinetic_energy": "H 94%", "motion": "stretches O–H"}, {"frequency_cm-1": 3717, "symmetry": "Au", "relative_intensity": 15, "raman_active": false, "kinetic_energy": "H 94%", "motion": "stretches O–H"}, {"frequency_cm-1": 3739, "symmetry": "Au", "relative_intensity": 16, "raman_active": false, "kinetic_energy": "H 94%", "motion": "stretches O–H"}, {"frequency_cm-1": 3741, "symmetry": "Ag", "relative_intensity": null, "raman_active": true, "kinetic_energy": "H 94%", "motion": "stretches O–H"}]}, "ground_state": {"method": "r²SCAN", "program": "dft", "energy_above_hull_meV_per_atom": 0, "magnetic_order": "none"}, "notes_on_the_results": {"notes": ["The Born charges, as means over directions and each element's atoms, are 2.13 for Mg, 3.04 for Al, 0.59 for H, 3.30 for P and −1.42 for O. A line's dipole needn't follow from the mean Born charges, since their principal values run from 0.29 to 1.45 for H and from −2.54 to −0.73 for O."]}, "run_times": {"this_property": ["r²SCAN DFPT Γ-point phonons, permittivity and Born charges with their ground state (41 atoms, 30 k-points, further k-points of its own for the field's response): 1.8 min on 16 vCPUs (Intel Xeon)."]}}